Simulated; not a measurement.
{"formula": "TiTaCo2", "space_group": "Fm-3m", "property": "Bader charges", "method": {"name": "r²SCAN, with Bader's analysis of the density", "program": "our DFT code", "known_error": "In our tests on over 100 crystals, our DFT code's and VASP's mean charges of an element differed by 0.01 e in the median, and by about 0.3 e at most, in perchlorates, where our DFT code's match a calculation with all the electrons."}, "notes": ["A Bader charge is not an oxidation state: in a salt it's usually smaller, and in an alloy it also counts how the atoms share the space.", "Our own script averages the atoms' charges, and gives any maximum of the density on a bond between two like atoms of a non-metal or metalloid to those atoms.", "Electrons between the atoms, as in an electride, count as an atom's unless the density has a maximum there.", "The values leave out spin–orbit coupling.", "The remaining notes are on the crystal's structure and ground state.", "r²SCAN puts the magnetic metals Cr, Fe and Co too low in energy beside many of their compounds, so one that has been made can seem unstable, most of all where that element is among its competing phases.", "r²SCAN can give a metal moments that are too large, or that the real one lacks, and can choose the wrong order."], "values": {"mean_charges_e": {"Ti": 1.36, "Ta": 0.76, "Co": -1.06}, "mean_basin_volumes_Å3": {"Ti": 9.7, "Ta": 15.4, "Co": 15.2}}, "structure": {"cell": {"a": 6.058}, "sites": [["Ti", "4a", 0, 0, 0], ["Ta", "4b", 0.5, 0.5, 0.5], ["Co", "8c", 0.25, 0.25, 0.25]], "relaxed_in": "r²SCAN", "starting_structure": "a calculated one from the Alexandria database"}, "ground_state": {"method": "r²SCAN", "program": "our DFT code", "energy_above_hull_meV_per_atom": 19, "magnetic_order": "ferromagnetic"}, "notes_on_the_results": {"notes": ["The remaining notes are on the crystal's structure and ground state.", "The crystal's relaxation began in space group Pmmn with 8 atoms in the primitive cell, and ended within 0.03 Å of the higher symmetry of space group Fm-3m."]}, "run_times": {"this_property": ["Our DFT code, r²SCAN single point with Bader charges (8 atoms, 768 k-points, spin-polarised): 83 s on 4 vCPUs (Intel Xeon)."]}}